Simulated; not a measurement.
{"formula": "SrSnOSe", "space_group": "Pnma", "property": "spin–orbit splittings at the band edges", "method": {"name": "r²SCAN with spin–orbit coupling", "program": "dft", "known_error": "In our tests on 11 semiconductors with no atom heavier than tellurium, r²SCAN's split-off energies were typically 5% under the measured ones (in Carrier and Wei, arXiv:cond-mat/0403409), while its gaps are usually too narrow, and its spin splittings have had only one test against measurement (Sakano et al., arXiv:1205.3005)."}, "notes": ["The bands, and so the gap, were made self-consistent with spin–orbit coupling, with no atom moved.", "The crystal has an inversion, which with time reversal keeps every level twofold, so no band's spins are split.", "The remaining notes are on the crystal's structure and ground state.", "The gap in r²SCAN+rVV10 is typically 20 to 30% too narrow, by our tests."], "structure": {"cell": {"a": 7.417, "b": 3.99, "c": 12.97}, "sites": [["Sr", "4c", 0.1883, 0.25, 0.0623], ["Sn", "4c", 0.1815, 0.25, 0.7917], ["O", "4c", 0.4944, 0.25, 0.5951], ["Se", "4c", 0.123, 0.25, 0.3866]], "relaxed_in": "r²SCAN+rVV10", "starting_structure": "a calculated one from the Open Quantum Materials Database"}, "values": {"r²SCAN_gap_without_the_coupling_eV": 1.78, "r²SCAN_gap_with_the_coupling_eV": 1.75, "valence_top_at": "Γ", "conduction_bottom_at": "Γ", "valence_spin_splitting_meV": 0, "valence_spin_splitting_coefficient_α_eV_Å": 0, "conduction_spin_splitting_meV": 0, "conduction_spin_splitting_coefficient_α_eV_Å": 0}, "ground_state": {"method": "r²SCAN+rVV10", "program": "dft", "energy_above_hull_meV_per_atom": 116, "magnetic_order": "none"}, "notes_on_the_results": {"notes": ["Without the coupling, neither edge is a threefold level that lies clear of the other bands, so no split-off energy is given."]}, "run_times": {"this_property": ["r²SCAN single point, 2 runs (16 atoms): 14 s (24 k-points) and 24 s (112 k-points) on 4 vCPUs (AMD EPYC).", "r²SCAN single point with band energies (16 atoms, 24 k-points, bands at 70 k-points): 16 s on 16 vCPUs (AMD EPYC).", "r²SCAN single point with band energies (16 atoms, 24 k-points, bands at 21 k-points): 22 s on 4 vCPUs (AMD EPYC).", "r²SCAN+SOC single point with band energies (16 atoms, 24 k-points, with a search for the band edges over many further k-points): 33 s on 16 vCPUs (AMD EPYC).", "Together these used 17 vCPU-minutes."]}}